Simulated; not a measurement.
{"formula": "Sr3Zn4Sn4", "space_group": "Immm", "property": "relaxed structure and formation energy", "method": {"name": "r²SCAN", "program": "dft", "known_error": "On alloys and other crystals with few anions or none in our tests, it missed measured formation enthalpies by 0.05 eV per atom and volumes by 1.5% on average. Its competing phases and elements may have used any of our builds. Put on one zero, their energies agreed within 0.13 meV per atom in nine of ten, but about one magnetic run in fifty ended in another state."}, "notes": ["A learned potential took the relaxation's first steps, and DFT finished it. No distortion of lower symmetry was looked for, except any that an order of spins or orbitals brings, so the crystal may be unstable against one.", "The values with spin–orbit coupling rest on a further run, with no atom moved. All the others leave it out.", "The hull is built from a list of measured and predicted phases of these elements, in the same method. Most of those were relaxed by a learned potential and then loosely by DFT, which in a few left the potential's cell as it was.", "The states at the Fermi level are averaged over about 0.1 eV.", "A label such as Sr1 counts that element's sites, in the structure's order.", "The formation energy is relative to fcc Sr (ferromagnetic in r²SCAN, unlike the real metal; the moments lower that metal by about 8 meV per Sr atom), hcp Zn and grey Sn.", "Our list of phases has no other structure of this formula, so none was compared.", "r²SCAN puts grey tin, the reference for Sn, about 0.1 eV per atom too far below white tin, the metal (against the real difference in Mehl et al., arXiv:2010.07168). So a metal's formation energy can be about 0.1 eV too high for each Sn atom, as our fit to measured intermetallics also finds, with a wide scatter. That changes its energy above the hull only where elemental Sn is a competing phase."], "structure": {"cell": {"a": 4.608, "b": 4.67, "c": 27.057}, "sites": [["Sr", "2a", 0, 0, 0], ["Sr", "4j", 0.5, 0, 0.1516], ["Zn", "4i", 0, 0, 0.2504], ["Zn", "4j", 0.5, 0, 0.4029], ["Sn", "4i", 0, 0, 0.4472], ["Sn", "4j", 0.5, 0, 0.3056]], "relaxed_in": "r²SCAN", "before_relaxation": {"source": "a calculated one from the Alexandria database", "space_group": "Immm", "cell": {"a": 4.645, "b": 4.692, "c": 27.312}, "sites": [["Sr", "2a", 0, 0, 0], ["Sr", "4j", 0.5, 0, 0.1514], ["Zn", "4i", 0, 0, 0.25], ["Zn", "4j", 0.5, 0, 0.403], ["Sn", "4i", 0, 0, 0.4475], ["Sn", "4j", 0.5, 0, 0.3059]]}}, "values": {"formation_energy_eV_per_atom": -0.5, "energy_above_hull_meV_per_atom": 21, "cohesive_energy_eV_per_atom": 2.71, "band_gap_eV": 0.0, "states_at_fermi_level_per_eV_per_atom": 0.26, "unenhanced_sommerfeld_coefficient_mJ_per_K2_per_mol_of_atoms": 0.62, "density_g_per_cm3": 5.7, "volume_Å3_per_atom": 26.46, "magnetic_order": "none", "formation_energy_with_spin_orbit_eV_per_atom": -0.501, "band_gap_with_spin_orbit_eV": 0.0, "states_at_fermi_level_with_spin_orbit_per_eV_per_atom": 0.26, "dimensions_of_bonding": 3, "is_polar": false, "nearest_neighbours_Å": {"Zn–Sn": 2.6, "Sr–Sn": 3.48, "Sr–Zn": 3.51}, "neighbours": {"Sr1": "4 Zn at 3.51 Å and 8 Sn at 3.58 Å", "Sr2": "6 Sn (4 at 3.48 and 2 at 3.55 Å) and 8 Zn (4 at 3.53 and 4 at 3.60 Å) [1 more Sn at 4.17 Å]", "Zn1": "4 Sn (2 at 2.75 and 2 at 2.78 Å), 4 Zn at 3.28 Å and 4 Sr at 3.53 Å", "Zn2": "3 Sn (2 at 2.60 and 1 at 2.63 Å) and 6 Sr (2 at 3.51 and 4 at 3.60 Å)", "Sn1": "2 Zn at 2.60 Å (125° apart), 1 Sn at 2.86 Å and 6 Sr (2 at 3.55 and 4 at 3.58 Å)", "Sn2": "5 Zn (1 at 2.63, 2 at 2.75 and 2 at 2.78 Å) and 4 Sr at 3.48 Å [1 more Sr at 4.17 Å]"}, "lowest_mixture_of_other_formulas": [{"formula": "SrZnSn", "space_group": "P6_3/mmc", "share_of_atoms": 0.444, "formation_energy_eV_per_atom": -0.62, "structure_is_from": "the Materials Project"}, {"formula": "SrSn2", "space_group": "P6_3mc", "share_of_atoms": 0.324, "formation_energy_eV_per_atom": -0.604, "structure_is_by_analogy": true}, {"formula": "Sr4Zn51", "space_group": "R-3", "share_of_atoms": 0.233, "formation_energy_eV_per_atom": -0.219, "structure_is_from": "the Materials Project"}], "energy_above_that_mixture_meV_per_atom": 21}, "notes_on_the_results": {"notes": ["The relaxed crystal is itself among the listed phases, one from Alexandria.", "No lower state came from starting with parallel spins.", "Its electrons could fill whole bands, but these overlap the next by at least 1.59 eV."]}, "run_times": {"relaxation_and_ground_state": ["The learned potential PET-MAD, first guess at the structure, which DFT may not use (11 atoms): 16 s on 4 vCPUs (AMD EPYC).", "r²SCAN single point, 5 runs (11 atoms): from 14 s (120 k-points, light settings) to 38 s (324 k-points) on 4 vCPUs (AMD EPYC), summing to 2.1 min.", "r²SCAN relaxation, 2 runs (11 atoms, 5 steps): 10 s (128 k-points) and 18 s (324 k-points) on 16 vCPUs (AMD EPYC).", "r²SCAN single point with band energies (11 atoms, 144 k-points, bands at 142 k-points): 17 s on 16 vCPUs (AMD EPYC).", "r²SCAN single point with density of states (11 atoms, 144 k-points, 1,152-point k-mesh for the density of states): 20 s on 16 vCPUs (AMD EPYC).", "r²SCAN+SOC single point with density of states (11 atoms, 144 k-points, 1,152-point k-mesh for the density of states): 55 s on 16 vCPUs (AMD EPYC).", "Together these used 41 vCPU-minutes."]}}